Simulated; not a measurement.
{"formula": "Ba3Pt", "space_group": "Cmmm", "property": "relaxed structure and formation energy", "method": {"name": "r²SCAN+rVV10", "program": "dft", "known_error": "On layered crystals in our tests, it missed measured formation enthalpies by 0.08 eV per atom and volumes by 1.9% on average. Its competing phases and elements may have used any of our builds. Put on one zero, their energies agreed within 0.13 meV per atom in nine of ten, but about one magnetic run in fifty ended in another state."}, "notes": ["A learned potential took the relaxation's first steps, and DFT finished it. No distortion of lower symmetry was looked for, except any that an order of spins or orbitals brings, so the crystal may be unstable against one.", "In our tests the cohesive energies of 22 transition metals missed by 0.4 eV per atom on average, and a compound carries its elements' errors in proportion.", "The states at the Fermi level are averaged over about 0.1 eV.", "A label such as Ba1 counts that element's sites, in the structure's order.", "The formation energy is relative to bcc Ba and fcc Pt."], "caution": "Some of these results are doubtful; see the notes after them.", "structure": {"cell": {"a": 6.393, "b": 13.854, "c": 4.532}, "sites": [["Ba", "2a", 0, 0, 0], ["Ba", "4j", 0, 0.3496, 0.5], ["Pt", "2b", 0.5, 0, 0]], "relaxed_in": "r²SCAN+rVV10", "before_relaxation": {"source": "a calculated one from the Alexandria database", "space_group": "Cmmm", "cell": {"a": 6.541, "b": 13.992, "c": 4.592}, "sites": [["Ba", "2a", 0, 0, 0], ["Ba", "4j", 0, 0.35, 0.5], ["Pt", "2b", 0.5, 0, 0]]}}, "values": {"formation_energy_eV_per_atom": -0.493, "cohesive_energy_eV_per_atom": 3.69, "band_gap_eV": 0.0, "states_at_fermi_level_per_eV_per_atom": 0.73, "unenhanced_sommerfeld_coefficient_mJ_per_K2_per_mol_of_atoms": 1.72, "density_g_per_cm3": 5.02, "volume_Å3_per_atom": 50.18, "magnetic_order": "antiferromagnetic", "kind_of_order_is_decided_in_this_method": true, "net_moment_μB_per_formula_unit": 0.0, "dimensions_of_bonding": 2, "is_polar": false, "nearest_neighbours_Å": {"Ba–Pt": 3.08}, "neighbours": {"Ba1": "2 Pt at 3.20 Å (180° apart)", "Ba2": "2 Pt at 3.08 Å (95° apart)", "Pt": "6 Ba (4 at 3.08 and 2 at 3.20 Å) [octahedron, angles 85 to 95°]"}, "energy_above_hull_meV_per_atom": null}, "notes_on_the_results": {"notes": ["The energy above the hull has no value, since the competing phases weren't searched for spins that no one atom holds, which could lower them too. Nor were the elements, so the formation energy may be too low. The crystal's state without spin lies at least 52 meV per atom above the hull, by our list of measured and predicted phases in the same method, and perhaps much more. Another structure of this formula, one from our own calculations in space group R-3, lies 52 meV per atom below the crystal's state without spin. In a separate calculation of its elastic constants at 0 K, without spin, a strain lowered the structure's energy, so it came out mechanically unstable. These values are for it undistorted.", "The strongest bonds, judged by their lengths, form layers, and the shortest contact between those is Ba–Ba at 4.22 Å.", "The spin density's absolute value adds up to 1.05 μB per formula unit, and the moments within atomic spheres, without their signs, to 0.04. Before it's relaxed, this state lies 10.8 meV per atom below the one without spin. DFT often gives a metal weak moments that the real one lacks, so this one's may not be real.", "Its bands and formation energy have no values with spin–orbit coupling, since the run with it ended with other moments than the run without, which may or may not be the coupling's doing. Those runs have no gap, with the coupling or without it.", "The Ba–Ba contact of 4.22 Å isn't counted as a bond, but is at most 5% longer than the bonds in Ba metal, so the crystal's bonding may well be three-dimensional after all."]}, "run_times": {"relaxation_and_ground_state": ["The learned potential PET-MAD, first guess at the structure, which DFT may not use (4 atoms): 16 s on 4 vCPUs (AMD EPYC).", "r²SCAN+rVV10 single point, 28 runs: from 7 s (4 atoms, 160 k-points, light settings) to 4.0 min (8 atoms, 576 k-points, spin-polarised) on 4 vCPUs, summing to 26 min.", "r²SCAN+rVV10 single point, 2 runs (8 atoms, spin-polarised): 32 s (96 k-points, light settings) and 10 min (1,536 k-points) on 16 vCPUs.", "r²SCAN+rVV10 relaxation (4 atoms, 192 k-points, 6 steps): 16 s on 4 vCPUs (AMD EPYC).", "r²SCAN+rVV10 relaxation, 2 runs: 23 s (4 atoms, 1,152 k-points, 5 steps) and 1.8 min (8 atoms, 576 k-points, spin-polarised, 4 steps) on 16 vCPUs.", "r²SCAN+rVV10 single point (8 atoms, 576 k-points, spin-polarised): 13 min on 4 vCPUs (Intel Xeon).", "r²SCAN+rVV10 single point (8 atoms, 576 k-points, spin-polarised): 13 min on 16 vCPUs (Intel Xeon).", "r²SCAN+rVV10 single point with band energies (8 atoms, 576 k-points, bands at 138 k-points, spin-polarised): 77 s on 16 vCPUs (Intel Xeon).", "r²SCAN+rVV10 single point with density of states (8 atoms, 64 k-points, 512-point k-mesh for the density of states, spin-polarised): 74 s on 4 vCPUs (Intel Xeon).", "r²SCAN+rVV10+SOC single point with density of states (8 atoms, 64 k-points, 512-point k-mesh for the density of states): 7.8 min on 16 vCPUs (Intel Xeon).", "Together these used 12 vCPU-hours."]}}